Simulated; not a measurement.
{"formula": "C16H16N2O5Zn", "space_group": "P-1", "property": "refractive index and optical absorption", "method": {"name": "r²SCAN+rVV10 by independent particles, moved to HSE06's gap, without excitons, local fields, phonons or spin–orbit coupling", "program": "dft", "known_error": "In our tests on 54 crystals with direct gaps over 1.2 eV, it missed the refractive index measured below the gap by 3% on average, while Abbe numbers were about a quarter too high, and absorption near the edge was often only half the measured."}, "notes": ["Local fields, which are strong in a molecule or a molecular ion, would lower the index most along its bonds, and can halve the birefringence, though they hardly changed a carbonate's.", "Coordinates of k are in the reciprocal axes of the conventional cell.", "The remaining notes are on the crystal's structure and ground state.", "The gap in r²SCAN+rVV10 is typically 20 to 30% too narrow, by our tests."], "values": {"refractive_index_at_long_wavelengths": 1.69, "electronic_permittivity": 2.87, "refractive_index_at_589_nm": 1.73, "refractive_index_at_589_nm_by_polarisation": {"at 48° from b": 1.66, "at 34° from a": 1.72, "at 24° from c": 1.79}, "birefringence_at_long_wavelengths": 0.125, "birefringence_at_589_nm": 0.134, "abbe_number": 31, "onset_of_direct_absorption_at_1_per_μm_eV": 4.72, "onset_above_band_gap_eV": 0.02, "onset_of_direct_absorption_at_10_per_μm_eV": 5.36, "direct_absorption_at_589_nm_per_μm": 0, "efficiency_of_an_ideal_solar_cell_0.5_μm_thick_by_direct_absorption_percent": 0.0}, "structure": {"cell": {"a": 8.127, "b": 9.413, "c": 10.894, "alpha": 88.89, "beta": 109.54, "gamma": 103.2}, "sites": [["N", "2i", 0.1632, 0.0431, 0.3151], ["N", "2i", 0.1694, 0.7637, 0.1369], ["H", "2i", 0.0384, 0.282, 0.0384], ["H", "2i", 0.1265, 0.6013, 0.8521], ["H", "2i", 0.1553, 0.5747, 0.6225], ["H", "2i", 0.1484, 0.9759, 0.4934], ["H", "2i", 0.1929, 0.129, 0.1458], ["H", "2i", 0.2774, 0.221, 0.605], ["H", "2i", 0.299, 0.782, 0.6016], ["H", "2i", 0.3158, 0.8723, 0.7243], ["H", "2i", 0.3283, 0.3821, 0.2437], ["H", "2i", 0.3277, 0.5541, 0.4436], ["H", "2i", 0.39, 0.7997, 0.3058], ["H", "2i", 0.3979, 0.5377, 0.8613], ["H", "2i", 0.3959, 0.4794, 0.5959], ["H", "2i", 0.4048, 0.3495, 0.0281], ["H", "2i", 0.4434, 0.0529, 0.1089], ["H", "2i", 0.4285, 0.3178, 0.7885], ["Zn", "2i", 0.0203, 0.8523, 0.2178], ["C", "2i", 0.004, 0.6474, 0.3765], ["C", "2i", 0.0436, 0.4903, 0.5622], ["C", "2i", 0.0972, 0.7078, 0.013], ["C", "2i", 0.1887, 0.0692, 0.4415], ["C", "2i", 0.1889, 0.642, 0.9533], ["C", "2i", 0.2132, 0.1551, 0.2472], ["C", "2i", 0.2631, 0.2072, 0.5032], ["C", "2i", 0.2764, 0.0503, 0.9026], ["C", "2i", 0.288, 0.2959, 0.3027], ["C", "2i", 0.315, 0.325, 0.4338], ["C", "2i", 0.3365, 0.7524, 0.2064], ["C", "2i", 0.3632, 0.6315, 0.0241], ["C", "2i", 0.4017, 0.4759, 0.4972], ["C", "2i", 0.4353, 0.6862, 0.154], ["C", "2i", 0.4352, 0.0252, 0.0104], ["C", "2i", 0.473, 0.567, 0.9645], ["O", "2i", 0.1154, 0.3296, 0.7287], ["O", "2i", 0.153, 0.7361, 0.424], ["O", "2i", 0.1689, 0.1068, 0.9395], ["O", "2i", 0.2521, 0.0214, 0.7859], ["O", "2i", 0.3572, 0.7935, 0.6957]], "relaxed_in": "r²SCAN+rVV10", "starting_structure": "a measured one from the Crystallography Open Database"}, "ground_state": {"method": "r²SCAN+rVV10", "program": "dft", "energy_above_hull_meV_per_atom": 173, "magnetic_order": "none"}, "notes_on_the_results": {"notes": ["Every transition is moved up by 1.31 eV, which makes the least direct gap 4.72 eV, as in HSE06. That is also its band gap, to within 0.02 eV.", "The transition across r²SCAN+rVV10's least direct gap, at the zone-boundary point k = (0.5, −0.5, 0), is weak: its Kane energy 2|p|²/m is 0.05 eV, as a mean over polarisations. The first transition at that point whose mean Kane energy is 1 eV or more lies 0.98 eV higher.", "Some polarisation reaches 1 per μm at 4.72 eV, and at 5.11 eV all of them do, a spread of 0.39 eV. The first polarisation lies at 44° from c and the last at 13° from a, 87° apart. In between, the strongest absorption falls back to 0.74 per μm, at 5.02 eV.", "Up to 12 eV, the mean ε₂, smoothed by 0.1 eV, has a peak of 3.9 at 6.4 eV.", "The onsets share the error of HSE06's gap. In our tests on crystals other than halides to which it gave 4 to 6 eV, HSE06 missed 14 measured band gaps by 0.4 eV on average, nearly always too narrow, and 28 edges of absorption by as much, either way."]}, "run_times": {"this_property": ["HSE06 single point with band energies (80 atoms, 12 k-points, bands at 7 k-points): 44 s on 32 vCPUs (AMD EPYC).", "r²SCAN+rVV10 single point with independent-particle optics (80 atoms, 32 k-points, 320 bands, k·p interpolation between the k-points): 55 s on 16 vCPUs (AMD EPYC).", "r²SCAN+rVV10 single point with independent-particle optics (80 atoms, 32 k-points, 1 k-point for the optics, 111 empty bands): 51 s on 16 vCPUs (AMD EPYC).", "Together these used 52 vCPU-minutes."]}}